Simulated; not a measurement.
{"formula": "BiPO4", "space_group": "P3_121", "property": "electronic permittivity and Born charges", "method": {"name": "HSE06 perturbation theory, with the ions held, on the structure from r²SCAN", "program": "dft", "known_error": "In our tests of HSE06 on 19 crystals without moments, the electronic permittivity was typically 2% from the measured one, and at worst 35% too low."}, "notes": ["The indices and the reflectance, at normal incidence, hold well below the gap and above the vibrations, and the polarisability is by Clausius and Mossotti's relation. A single permittivity is a mean over directions, and the single index and the reflectance follow from the mean electronic permittivity. The principal indices are listed lowest first, and the birefringence is their spread.", "Tensors have x along a and y in the plane of a and b, and a Born tensor is that of the atom at its site's listed position, with a row for each direction of the field. An element's sites are numbered in the structure's order.", "The structure's stability wasn't tested in HSE06.", "The values leave out spin–orbit coupling.", "The remaining notes are on the crystal's structure and ground state.", "A real form can lie above another if it is made at high pressure or temperature. DFT can also misrank two forms, as r²SCAN puts rutile above anatase, and hcp Co above bcc.", "With spin–orbit coupling a gap in r²SCAN is usually too narrow, so it needn't be nearer the real one than the gap without."], "caution": "The crystal's structure or ground state is in some doubt; see the notes after the results.", "values": {"electronic_permittivity": 3.29, "refractive_index": 1.81, "principal_refractive_indices": [1.784, 1.784, 1.873], "birefringence": 0.088, "reflectance_below_the_gap": 0.084, "electronic_polarisability_Å3_per_formula_unit": 9.48, "electronic_permittivity_tensor": [[3.18, 0, 0], [0, 3.18, 0], [0, 0, 3.51]], "born_charges_e": [{"site": "Bi", "mean": 4.66, "tensor": [[3.54, 0, 0], [0, 5.64, 0.11], [0, 0.07, 4.82]]}, {"site": "P", "mean": 3.93, "tensor": [[3.0, 0, 0], [0, 3.97, 0.55], [0, -0.38, 4.83]]}, {"site": "O1", "mean": -2.17, "tensor": [[-1.24, -0.84, 0.1], [-0.6, -2.33, -0.32], [-0.02, -0.4, -2.92]]}, {"site": "O2", "mean": -2.13, "tensor": [[-3.61, -0.21, 0.66], [-0.21, -0.9, 0.17], [0.65, -0.02, -1.9]]}]}, "structure": {"cell": {"a": 7.004, "c": 6.473}, "sites": [["Bi", "3a", 0.4847, 0, "1/3"], ["P", "3b", 0.4388, 0, "5/6"], ["O", "6c", 0.1231, 0.6237, 0.3268], ["O", "6c", 0.158, 0.3931, 0.0382]], "relaxed_in": "r²SCAN", "starting_structure": "a calculated one from the Materials Project"}, "ground_state": {"method": "r²SCAN", "program": "dft", "energy_above_hull_meV_per_atom": 10, "magnetic_order": "none"}, "notes_on_the_results": {"notes": ["The remaining notes are on the crystal's structure and ground state.", "The crystal lies 10 meV per atom above another structure of this formula, one from the Materials Project in space group P2_1/c.", "Without spin–orbit coupling, a wide gap in r²SCAN of an oxide of Bi is typically within about 10% of the measured edge of absorption."]}, "run_times": {"this_property": ["HSE06 single point (18 atoms, 12 k-points): 11 s on 16 vCPUs (AMD EPYC).", "HSE06 DFPT permittivity and Born charges with their ground state (18 atoms, 12 k-points, further k-points of its own for the field's response): 75 s on 16 vCPUs (AMD EPYC).", "Together these used 23 vCPU-minutes."]}}